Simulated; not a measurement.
{"formula": "Mg5PtAg4", "space_group": "P4/mmm", "property": "orbital make-up of the electronic states", "method": {"name": "r²SCAN, with Löwdin's projections of the states", "program": "our DFT code", "known_error": "In our tests on 61 crystals, our DFT code and VASP agreed within 0.05 eV on a centre and 1 point on a share nine times in ten, but another choice of orbitals often changes a share by 10 to 60% of itself, and typically moves a centre by 0.1 eV, or by 0.3 for an early metal's d and 0.7 for a metal's p."}, "notes": ["Our DFT code projects the states on free atoms' orbitals, made orthogonal by Löwdin's method, and our own script averages over energy, so counts and shares are approximate.", "A shell's centre is the mean energy of the middle 80% of its filled states, over all its element's atoms, and its marks are the means around their 10% and 90% points. Its count includes its share of the bonds, so a formally empty shell has one too.", "Energies are from the Fermi level, and states are counted down to −12 eV. A shell may have gaps between its marks, so its centre is a mean and needn't be a level. Weight in a distant band can pull a mark far out, and the centre too.", "Densities of states are of both spins, and are converged to about 5%, except beside narrow peaks and in dips. Those at the Fermi level are averaged over about 0.1 eV, so beside a steep edge they take in its tail.", "These states are calculated without spin–orbit coupling, which would split Pt 5d."], "caution": "Some of these results are doubtful; see the notes after them.", "values": {"filled_shells": {"Pt 5d": {"electrons_per_atom": 9.5, "centre_eV": -3.23, "lower_mark_eV": -4.7, "upper_mark_eV": -2.0}, "Ag 4d": {"electrons_per_atom": 9.9, "centre_eV": -5.37, "lower_mark_eV": -6.0, "upper_mark_eV": -4.6}}, "states_at_the_fermi_level_per_eV_per_atom": 0.3, "mean_states_per_eV_per_atom_in_ranges_from_the_fermi_level": {"−1.5 to 0 eV": 0.3, "−0.3 to 0 eV": 0.32, "0 to 0.3 eV": 0.28, "0 to 1.5 eV": 0.25}, "shares_at_the_fermi_level_percent": {"Pt 5d": 9, "Ag 4d": 4, "the rest": 87}, "states_at_the_fermi_level_per_eV_per_atom_of_its_element": {"Pt 5d": 0.27, "Ag 4d": 0.027}}, "structure": {"cell": {"a": 3.233, "c": 16.757}, "sites": [["Mg", "1a", 0, 0, 0], ["Mg", "2g", 0, 0, 0.2048], ["Mg", "2g", 0, 0, 0.4109], ["Pt", "1d", 0.5, 0.5, 0.5], ["Ag", "2h", 0.5, 0.5, 0.1019], ["Ag", "2h", 0.5, 0.5, 0.3073]], "relaxed_in": "r²SCAN", "starting_structure": "a calculated one from the Alexandria database"}, "ground_state": {"method": "r²SCAN", "program": "our DFT code", "energy_above_hull_meV_per_atom": 12, "magnetic_order": "none"}, "notes_on_the_results": {"notes": ["Within 1.5 eV of the Fermi level the density of states, per eV and atom and averaged over about 0.1 eV, is highest (0.33) at −0.40 eV. Within 1.5 eV of the Fermi level it is lowest (0.24) at +0.75 eV.", "The rest of the states lies in shells that aren't named, such as most elements' outer s, or in no orbital, as between the atoms. At the Fermi level it is so large that the named shells are a poor description. Most metals' empty p shells aren't projected on, so their neighbours' counts and shares take in part of that weight."]}, "run_times": {"this_property": ["Our DFT code, r²SCAN single point with density of states (10 atoms, 363 k-points, 1,600-point k-mesh for the density of states): 17 s on 16 vCPUs (AMD EPYC)."]}}